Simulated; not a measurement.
{"formula": "LaSiBO5", "space_group": "P3_1", "property": "effective masses", "method": {"name": "r²SCAN without spin–orbit coupling or phonons, as the bare bands' conductivity masses, averaged over each edge's carriers at 300 K", "program": "The DFT code and BoltzTraP2 26.3.1"}, "notes": ["A carrier's mass is the harmonic mean over directions.", "The distance to the next band is the least at one k-point, among the states within 0.1 eV of the edge.", "A density-of-states mass gives the effective density of states at 300 K, and can lie under the conductivity mass where a band isn't parabolic.", "Values are capped at 50 mₑ. A heavier mass is only rough, and the interpolation's noise can make it far too light.", "Coordinates of k are in the reciprocal axes of the conventional cell.", "The remaining notes are on the crystal's structure and ground state.", "The gap in r²SCAN is typically 20 to 30% too narrow, by our tests."], "caution": "Some of these results are doubtful; see the notes after them.", "values": {"electron_mass_mₑ": "over 50", "electron_masses_by_direction_mₑ": {"in the ab plane": "over 50", "along c": 44}, "electron_density_of_states_mass_mₑ": 41, "effective_density_of_conduction_states_at_300_K_per_cm3": 6.5e+21, "conduction_bottom_at": "near k = (0, 0, 0.3)", "distance_to_the_next_conduction_band_eV": 0.0, "hole_mass_mₑ": 2.2, "hole_masses_by_direction_mₑ": {"in the ab plane": "over 50", "along c": 0.72}, "hole_density_of_states_mass_mₑ": 9.7, "effective_density_of_valence_states_at_300_K_per_cm3": 7.6e+20, "valence_top_at": "Γ", "distance_to_the_next_valence_band_eV": 0.48}, "structure": {"cell": {"a": 6.89, "c": 6.738}, "sites": [["La", "3a", -0.0008, 0.4094, 0], ["Si", "3a", 0.4155, 0.002, 0.1683], ["B", "3a", 0.0122, 0.8989, 0.979], ["O", "3a", 0.0524, 0.0011, 0.7851], ["O", "3a", 0.1348, 0.6068, 0.6611], ["O", "3a", 0.1532, 0.3465, 0.361], ["O", "3a", 0.3324, 0.1414, 0.3136], ["O", "3a", 0.5458, 0.3987, 0.6716]], "relaxed_in": "r²SCAN", "starting_structure": "a calculated one from the Materials Project"}, "ground_state": {"method": "r²SCAN", "program": "dft", "energy_above_hull_meV_per_atom": 0, "magnetic_order": "none"}, "notes_on_the_results": {"notes": ["Electrons, whose edge lies at a point near k = (0, 0, 0.3): 250 mₑ in the ab plane and 43.7 along c, with a harmonic mean of 97. Their density-of-states mass, with all bands and valleys, is 40.7 mₑ. At the edge's own wavevector, the next band lies 0.05 eV higher. Among the states within 0.1 eV of the edge, that vertical distance falls to zero.", "Holes, whose edge lies at Γ: 600 mₑ in the ab plane and 0.72 along c, with a harmonic mean of 2.15. Their density-of-states mass, with all bands and valleys, is 9.70 mₑ. At the edge's own wavevector, the next band lies 0.61 eV lower. Among the states within 0.1 eV of the edge, that vertical distance falls to about 0.48 eV.", "HSE06 puts the conduction bottom at Γ, so the electrons' masses may differ from these."], "on_the_method": {"known_error": "We have no test on bands as narrow as its electrons', whose masses depend strongly on the functional, and whose real carriers often hop as small polarons, while in our tests the holes' masses of nine semiconductors were 13% off HSE06's."}}, "run_times": {"this_property": ["r²SCAN single point with band energies, 5 runs (24 atoms, 4×4×4 k-mesh): from 14 s (bands at 36 k-points) to 46 s (bands at 320 k-points) on 16 vCPUs (AMD EPYC), summing to 2.9 min.", "r²SCAN single point with band energies (24 atoms, 4×4×4 k-mesh, bands at 1 k-point): 19 s on 4 vCPUs (AMD EPYC).", "BoltzTraP2, band interpolation and Boltzmann transport (24 atoms, 22 bands, 500 irreducible k-points): 13 s on 4 vCPUs (AMD EPYC).", "Together these used 49 vCPU-minutes."]}}